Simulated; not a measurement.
{"material": "amorphous SiO₂/largely crystalline HfO₂ with an oxide layer of Sc, at 10.9×10¹⁴ cations/cm²", "family": "thinner and thicker dipole layers between amorphous silica and largely crystalline hafnia", "design": {"dopant": "Sc", "codopant": null, "share": 50, "cations": 12}, "added_cations_1e14_per_cm2": {"Sc": 10.88}, "method": "Learned potentials made this structure. NEP89 quenched the two films, and PET-MAD relaxed them, and then, with every mass set to 25 u, melted the middle of the stack at 5000 K, held it at 3200 K for 4.5 ps, cooled it to 1400 K in 9 ps and then to 100 K, and relaxed it. r²SCAN at 500 eV (PAW, Γ point, dipole correction) then relaxed it for up to 12 steps, towards 0.12 eV/Å. Atoms tagged 0 stayed where the potentials put them, and those tagged 2 moved as one body. The undoped stacks' and crystalline oxides' values were calculated beforehand in the DFT code, with the same PAW files. A threshold shift is the vacuum step of a blank, which is the same stack with a layer of HfO₂, less this stack's. The blank's layer has as many cations as this one. What HSE06 adds to the blank is taken from a blank with eight. No cell was tested for whether bonds still join the silica to the hafnia.", "check_against_measurements": "At this dose the method failed its check. With La, Al and Y, mean shifts from the blank were 0.37 V off, where predicting no shift gives 0.29, though the three came out in the measured order. From the stack with no layer, which wasn't the check's zero, they were 0.20 V off. The measured values were interpolated or scaled from other doses, and the other elements and quantities are unchecked at this one. Measured with Sc alone, in other stacks: −0.05 V for a whole film of its oxide, with fixed charge taken out (Adachi et al., ECS Transactions 11(4), 157, 2007).", "limits": "There is no silicon channel, gate metal or fixed charge, and the layer was put at the interface by hand. The potentials have no explicit long-range electrostatics. PET-MAD's energies favour large dipoles more than r²SCAN's do, so it probably exaggerates differences between layers. The slab's free faces can set its gap. The melt's height is fixed by an assumed volume for each oxide, which the added thickness mostly repeats.", "note": "This is one small glass. Its step scatters from glass to glass by 0.6 to 1.2 V, depending on the layer, so only the mean of many is a prediction. A state's shares are as the DFT code divides it among the atoms, and another division would give other shares.", "zero_of_the_shifts": "The blank only adds HfO₂ to HfO₂, which should shift nothing, yet its vacuum step lies 0.41 ± 0.05 V from that of the stack with no layer, for an unknown cause. So the zero of these shifts is unsure by about that much, and those from the blank were mostly more negative than the measured ones. This layer's mean shift is negative from the blank and positive from the stack with no layer, so the calculation doesn't show which way it moves a threshold.", "threshold_shift_of_all_cells_V": {"mean": -0.152, "standard_error": 0.078, "cells": 127, "mean_from_the_stack_with_no_layer": 0.263}, "r2SCAN": {"vacuum_step_hafnia_less_silica_eV": -1.651, "slab_gap_eV": 3.275, "highest_filled_state_shares": {"O": 0.93, "Si": 0.0, "Hf": 0.03, "Sc": 0.03}, "lowest_empty_state_shares": {"O": 0.39, "Si": 0.0, "Hf": 0.6, "Sc": 0.01}, "threshold_shift_V": 0.415, "largest_force_left_eV_per_angstrom": 0.063, "dopants": {"Sc": {"effective_coordination_number": 4.84, "oxygen_bond_angstrom": 2.077, "share_of_its_oxygens_on_Si": 0.41, "share_of_its_oxygens_on_Hf": 0.51}}, "Si_O_Si_bridges": 40, "oxygens_on_one_Si": 16, "O_O_bonds": 0}, "structure_from_the_learned_potentials": {"cell_angstrom": [10.5, 10.5, 30.0], "elements": "O Si O O Si Si O O O O O Si O Si O Si O O Si O O O O Si Si O Si O Si O Si O O O Si Si O O Si O O O Si O Si O Si Si Si O O O Si Si O O O Si O O O O O O O Si O O O O O O O O O Hf Hf O O O O O O O O Hf O O O O O O O Hf O O O O O O Hf Hf O O O O Hf O Hf Hf O O O Hf Hf O O O O Hf O O O Hf O Hf O O O Hf Hf Hf O Hf O Hf O Hf Hf Hf Hf O O Hf O Sc Sc O O O Sc Sc O Sc Sc Sc O O O O Sc O O O O O Sc Sc O O O Sc O Sc", "tags": "100000110010011000101101101111001010101110010001001100001110001000001010212211122222122112221212211112211111122111121221112122222222221111221111111111111111111111111111111111", "positions_angstrom": [[8.48, 9.352, 9.835], [5.124, 1.172, 6.337], [5.323, 3.706, 8.675], [8.865, 1.651, 6.04], [7.66, 2.62, 6.559], [10.136, 1.412, 7.01], [4.975, 1.071, 12.659], [3.525, 0.185, 10.727], [8.237, 4.099, 6.306], [4.528, 6.225, 8.681], [7.613, 1.114, 12.418], [8.641, 9.618, 8.167], [7.549, 8.554, 5.315], [3.684, 10.481, 12.326], [4.039, 9.067, 12.98], [0.167, 6.698, 8.701], [8.772, 8.165, 7.465], [3.753, 8.69, 9.142], [2.718, 9.904, 9.545], [9.89, 0.076, 7.888], [9.614, 4.199, 10.297], [2.498, 0.78, 13.089], [0.75, 8.021, 7.905], [10.115, 5.493, 11.198], [8.548, 0.098, 16.36], [2.434, 0.303, 8.201], [7.066, 8.842, 10.742], [9.316, 5.914, 12.504], [2.208, 3.974, 11.137], [3.351, 4.438, 10.105], [5.025, 7.752, 8.725], [9.002, 6.321, 5.496], [6.134, 2.155, 10.468], [10.246, 2.674, 8.039], [8.669, 1.021, 13.643], [6.013, 2.256, 8.872], [7.014, 7.063, 18.066], [3.163, 4.462, 7.278], [10.319, 2.834, 9.709], [8.497, 5.2, 16.373], [6.169, 10.18, 10.746], [3.552, 1.296, 5.957], [1.809, 5.321, 6.975], [1.985, 6.789, 14.107], [9.44, 5.14, 6.525], [1.423, 5.681, 8.528], [2.34, 0.419, 6.591], [5.34, 5.109, 15.125], [8.935, 7.883, 5.856], [7.305, 10.165, 7.442], [1.291, 9.595, 10.261], [9.038, 2.423, 14.274], [4.047, 4.688, 8.67], [1.264, 8.144, 6.356], [5.156, 1.198, 7.975], [0.493, 4.634, 6.255], [6.268, 7.823, 9.784], [6.245, 1.037, 11.601], [9.676, 1.503, 10.342], [9.471, 5.82, 8.002], [0.996, 1.225, 6.185], [10.416, 8.448, 5.452], [1.179, 5.17, 11.571], [2.024, 6.709, 6.109], [6.22, 2.295, 5.847], [6.49, 9.203, 6.394], [7.465, 2.416, 8.163], [5.609, 8.139, 7.25], [10.215, 6.856, 10.231], [2.268, 9.375, 6.068], [1.354, 2.868, 10.281], [5.518, 10.246, 5.659], [4.476, 5.025, 24.635], [3.255, 8.956, 20.53], [6.961, 10.274, 22.867], [8.436, 3.274, 24.254], [6.857, 6.804, 20.052], [4.769, 6.883, 19.15], [0.416, 4.884, 21.029], [1.711, 3.271, 22.868], [4.479, 8.523, 24.631], [6.958, 3.275, 22.872], [9.683, 3.283, 22.667], [4.479, 1.524, 24.632], [5.145, 9.009, 15.864], [5.846, 5.025, 23.162], [4.436, 10.276, 22.675], [4.772, 2.932, 18.528], [5.208, 6.733, 14.809], [1.711, 6.771, 22.871], [2.037, 1.519, 24.682], [9.731, 1.526, 24.62], [1.55, 1.502, 20.944], [0.598, 5.022, 23.154], [10.18, 0.063, 19.385], [7.29, 8.526, 24.683], [2.036, 5.019, 24.683], [4.781, 0.119, 18.559], [2.041, 2.847, 18.285], [3.203, 4.577, 20.445], [1.6, 10.088, 20.196], [0.601, 8.52, 23.151], [4.432, 6.776, 22.676], [1.818, 6.753, 19.517], [5.865, 8.367, 21.085], [7.646, 1.232, 17.118], [8.722, 7.089, 16.863], [2.17, 5.032, 16.642], [5.018, 10.08, 20.478], [0.601, 1.52, 23.15], [7.292, 1.523, 24.682], [2.33, 9.896, 15.338], [10.063, 6.74, 18.417], [8.747, 10.154, 20.666], [1.574, 3.383, 20.173], [2.037, 8.522, 24.682], [3.997, 4.178, 14.821], [6.96, 6.774, 22.872], [1.714, 10.272, 22.865], [3.571, 3.452, 16.99], [8.268, 7.422, 14.808], [7.007, 10.44, 19.709], [9.729, 5.027, 24.628], [8.779, 3.393, 20.612], [9.731, 8.523, 24.623], [8.437, 6.772, 24.255], [4.431, 3.28, 22.677], [9.684, 6.775, 22.666], [7.289, 5.024, 24.685], [3.182, 3.27, 24.261], [8.437, 10.273, 24.252], [5.848, 1.524, 23.16], [9.687, 10.275, 22.666], [3.183, 10.27, 24.258], [0.457, 8.6, 21.048], [3.522, 6.677, 20.57], [8.567, 1.534, 21.213], [1.501, 6.72, 17.411], [3.183, 6.77, 24.261], [5.849, 8.525, 23.16], [6.36, 1.532, 18.561], [5.745, 5.285, 21.048], [8.408, 5.482, 20.404], [10.108, 6.757, 20.387], [6.568, 4.429, 14.399], [0.471, 1.384, 18.018], [10.17, 10.322, 11.027], [10.199, 2.927, 19.316], [7.064, 3.098, 19.632], [10.12, 0.679, 16.298], [1.934, 4.736, 14.423], [1.068, 0.771, 14.628], [1.878, 2.566, 15.037], [3.335, 8.187, 14.698], [10.38, 6.868, 14.116], [3.689, 10.274, 16.831], [2.804, 3.563, 12.584], [8.45, 8.069, 20.45], [8.0, 10.482, 14.764], [0.037, 4.993, 14.557], [6.715, 8.358, 14.232], [8.424, 9.162, 17.0], [2.007, 0.035, 18.302], [5.096, 5.098, 16.77], [0.174, 7.42, 16.077], [5.335, 1.515, 21.002], [3.626, 2.299, 14.013], [8.565, 4.37, 14.636], [10.044, 0.253, 13.095], [7.37, 8.459, 12.256], [3.123, 7.793, 16.937], [5.034, 3.502, 20.475], [4.128, 1.703, 16.098], [5.126, 7.203, 17.122]]}, "structure_after_r2SCAN": {"cell_angstrom": [10.5, 10.5, 30.0], "elements": "O Si O O Si Si O O O O O Si O Si O Si O O Si O O O O Si Si O Si O Si O Si O O O Si Si O O Si O O O Si O Si O Si Si Si O O O Si Si O O O Si O O O O O O O Si O O O O O O O O O Hf Hf O O O O O O O O Hf O O O O O O O Hf O O O O O O Hf Hf O O O O Hf O Hf Hf O O O Hf Hf O O O O Hf O O O Hf O Hf O O O Hf Hf Hf O Hf O Hf O Hf Hf Hf Hf O O Hf O Sc Sc O O O Sc Sc O Sc Sc Sc O O O O Sc O O O O O Sc Sc O O O Sc O Sc", "tags": "100000110010011000101101101111001010101110010001001100001110001000001010212211122222122112221212211112211111122111121221112122222222221111221111111111111111111111111111111111", "positions_angstrom": [[8.538, 9.31, 9.796], [5.124, 1.172, 6.337], [5.323, 3.706, 8.675], [8.865, 1.651, 6.04], [7.66, 2.62, 6.559], [10.136, 1.412, 7.01], [5.146, 0.964, 12.576], [3.648, 0.291, 10.571], [8.237, 4.099, 6.306], [4.528, 6.225, 8.681], [7.786, 1.005, 12.295], [8.641, 9.618, 8.167], [7.549, 8.554, 5.315], [3.825, 10.449, 12.139], [4.135, 8.984, 12.659], [0.167, 6.698, 8.701], [8.772, 8.165, 7.465], [3.753, 8.69, 9.142], [2.768, 9.924, 9.52], [9.89, 0.076, 7.888], [9.595, 4.151, 10.245], [2.67, 0.774, 12.9], [0.75, 8.021, 7.905], [10.103, 5.422, 11.141], [8.883, 0.009, 16.161], [2.434, 0.303, 8.201], [7.13, 8.813, 10.661], [9.322, 5.747, 12.483], [2.204, 3.936, 11.087], [3.352, 4.43, 10.09], [5.025, 7.752, 8.725], [9.002, 6.321, 5.496], [6.203, 2.17, 10.463], [10.246, 2.674, 8.039], [8.881, 0.96, 13.49], [6.013, 2.256, 8.872], [7.354, 6.998, 17.771], [3.163, 4.462, 7.278], [10.317, 2.79, 9.691], [8.708, 5.17, 16.068], [6.267, 10.173, 10.61], [3.552, 1.296, 5.957], [1.809, 5.321, 6.975], [2.273, 6.668, 13.888], [9.44, 5.14, 6.525], [1.423, 5.681, 8.528], [2.34, 0.419, 6.591], [5.614, 5.034, 14.818], [8.935, 7.883, 5.856], [7.305, 10.165, 7.442], [1.395, 9.559, 10.291], [9.254, 2.384, 14.045], [4.047, 4.688, 8.67], [1.264, 8.144, 6.356], [5.156, 1.198, 7.975], [0.493, 4.634, 6.255], [6.292, 7.79, 9.754], [6.402, 0.99, 11.514], [9.683, 1.456, 10.307], [9.471, 5.82, 8.002], [0.996, 1.225, 6.185], [10.416, 8.448, 5.452], [1.174, 5.137, 11.499], [2.024, 6.709, 6.109], [6.22, 2.295, 5.847], [6.49, 9.203, 6.394], [7.465, 2.416, 8.163], [5.609, 8.139, 7.25], [10.195, 6.829, 10.234], [2.268, 9.375, 6.068], [1.354, 2.834, 10.238], [5.518, 10.246, 5.659], [4.95, 4.955, 24.268], [3.656, 8.902, 20.182], [7.435, 10.204, 22.5], [8.91, 3.204, 23.887], [7.274, 6.724, 19.74], [5.131, 6.795, 18.845], [0.882, 4.86, 20.694], [2.185, 3.201, 22.502], [4.952, 8.453, 24.265], [7.432, 3.205, 22.505], [10.157, 3.213, 22.3], [4.953, 1.454, 24.265], [5.527, 8.942, 15.573], [6.32, 4.955, 22.795], [4.91, 10.206, 22.308], [5.137, 2.856, 18.209], [5.471, 6.659, 14.539], [2.185, 6.701, 22.504], [2.51, 1.449, 24.315], [10.205, 1.456, 24.254], [1.936, 1.426, 20.614], [1.071, 4.951, 22.787], [10.577, 0.036, 19.054], [7.764, 8.455, 24.316], [2.509, 4.949, 24.317], [5.158, 0.039, 18.228], [2.437, 2.773, 18.023], [3.612, 4.531, 20.117], [1.995, 10.029, 19.828], [1.074, 8.45, 22.784], [4.906, 6.706, 22.309], [2.202, 6.726, 19.18], [6.29, 8.294, 20.731], [8.054, 1.208, 16.875], [9.063, 7.014, 16.604], [2.504, 4.954, 16.407], [5.432, 10.0, 20.126], [1.075, 1.45, 22.784], [7.765, 1.453, 24.315], [2.673, 9.794, 15.06], [10.438, 6.572, 18.092], [9.14, 10.094, 20.312], [1.979, 3.327, 19.879], [2.51, 8.452, 24.315], [4.268, 4.095, 14.559], [7.434, 6.704, 22.505], [2.187, 10.202, 22.499], [3.913, 3.356, 16.704], [8.622, 7.442, 14.601], [7.406, 10.368, 19.363], [10.203, 4.956, 24.261], [9.144, 3.316, 20.277], [10.205, 8.453, 24.256], [8.911, 6.702, 23.888], [4.905, 3.209, 22.31], [10.158, 6.705, 22.3], [7.763, 4.954, 24.318], [3.655, 3.2, 23.894], [8.911, 10.202, 23.885], [6.322, 1.453, 22.793], [10.161, 10.205, 22.3], [3.657, 10.2, 23.891], [0.891, 8.531, 20.688], [3.885, 6.636, 20.25], [8.916, 1.46, 20.905], [1.854, 6.658, 17.103], [3.657, 6.7, 23.894], [6.323, 8.454, 22.793], [6.716, 1.473, 18.255], [6.21, 5.187, 20.711], [8.832, 5.404, 20.101], [10.528, 6.69, 20.052], [6.806, 4.344, 14.056], [0.859, 1.381, 17.686], [10.222, 10.258, 10.944], [10.6, 2.876, 19.022], [7.454, 3.039, 19.284], [10.445, 0.565, 16.035], [2.179, 4.623, 14.258], [1.352, 0.652, 14.44], [2.184, 2.426, 15.012], [3.631, 8.053, 14.399], [10.679, 6.786, 13.908], [4.057, 10.181, 16.516], [2.822, 3.497, 12.506], [8.868, 8.002, 20.114], [8.241, 10.408, 14.606], [0.304, 4.928, 14.382], [7.03, 8.374, 14.127], [8.77, 9.094, 16.834], [2.386, 0.001, 17.95], [5.422, 5.012, 16.47], [0.512, 7.398, 15.804], [5.746, 1.446, 20.619], [3.873, 2.21, 13.846], [8.801, 4.356, 14.321], [10.239, 0.166, 12.956], [7.513, 8.464, 12.15], [3.486, 7.724, 16.631], [5.439, 3.448, 20.126], [4.516, 1.616, 15.796], [5.464, 7.091, 16.834]]}, "run_times": ["melt and quench of 2 cells with the learned potential PET-MAD, 64 runs (174 atoms): 2,165 to 7,647 s each on 4 vCPUs (AMD EPYC, Intel Xeon).", "r²SCAN relaxation, 128 runs (174 atoms): 92 to 1,336 s each on 16 vCPUs (AMD EPYC, Intel Xeon).", "HSE06 single point, 4 runs (174 atoms): 486 to 856 s each on 16 vCPUs (AMD EPYC, Intel Xeon)."]}